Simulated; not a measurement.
{"formula": "PbGa2O4", "space_group": "Ama2", "property": "dielectric response", "method": {"name": "r²SCAN perturbation theory, at 0 K", "program": "dft", "known_error": "In our tests of r²SCAN on salts of Pb or Bi, without spin–orbit coupling, the static permittivity was typically 17% from the measured one and up to 68% (12 crystals), and no electronic permittivity under 10 was compared with a measurement."}, "notes": ["r²SCAN can greatly overstate the polar distortion of a salt of Pb or Bi, and the frequencies and the static permittivity may then be well off.", "The indices and the reflectance, at normal incidence, hold well below the gap and above the vibrations, and the polarisability is by Clausius and Mossotti's relation. A single permittivity is a mean over directions, and the single index and the reflectance follow from the mean electronic permittivity. The principal indices are listed lowest first, and the birefringence is their spread.", "Tensors have x along a and y in the plane of a and b, and a Born tensor is that of the atom at its site's listed position, with a row for each direction of the field. An element's sites are numbered in the structure's order.", "The listed frequencies are harmonic, at Γ and transverse, with each degenerate set given once. Stability away from Γ wasn't calculated.", "The static permittivity is for a cell that keeps its shape, so it leaves out any part from a piezoelectric strain.", "The remaining notes are on the crystal's structure and ground state.", "The gap in r²SCAN is typically 20 to 30% too narrow, by our tests.", "With spin–orbit coupling a gap in r²SCAN is usually too narrow, so it needn't be nearer the real one than the gap without."], "structure": {"cell": {"a": 8.587, "b": 9.433, "c": 5.236}, "sites": [["Pb", "4b", 0.25, 0.028, 0], ["Ga", "8c", 0.0524, 0.1726, 0.4635], ["O", "4a", 0, 0, 0.3268], ["O", "4b", 0.25, 0.1898, 0.3223], ["O", "8c", 0.0608, 0.1839, 0.8125]], "relaxed_in": "r²SCAN", "starting_structure": "a measured one from the Crystallography Open Database"}, "values": {"static_permittivity": 18.3, "electronic_permittivity": 3.86, "ionic_permittivity": 14.4, "refractive_index": 1.96, "principal_refractive_indices": [1.945, 1.964, 1.983], "birefringence": 0.038, "reflectance_below_the_gap": 0.106, "electronic_polarisability_Å3_per_formula_unit": 12.4, "static_permittivity_tensor": [[33.0, 0, 0], [0, 12.5, 0], [0, 0, 9.37]], "electronic_permittivity_tensor": [[3.86, 0, 0], [0, 3.78, 0], [0, 0, 3.93]], "born_charges_e": [{"site": "Pb", "mean": 2.99, "tensor": [[3.48, 0, 0], [0, 2.73, -0.12], [0, -0.02, 2.77]]}, {"site": "Ga", "mean": 2.83, "tensor": [[2.63, -0.05, 0.06], [-0.12, 2.86, 0.12], [-0.06, 0.08, 2.99]]}, {"site": "O1", "mean": -2.16, "tensor": [[-2.11, -0.48, 0], [-0.76, -2.44, 0], [0, 0, -1.93]]}, {"site": "O2", "mean": -2.2, "tensor": [[-2.63, 0, 0], [0, -1.87, -0.67], [0, -0.74, -2.11]]}, {"site": "O3", "mean": -2.14, "tensor": [[-2.0, 0.84, 0], [0.65, -2.07, -0.09], [-0.15, 0.17, -2.36]]}], "infrared_active_frequencies_cm-1": [36, 49, 77, 79, 96, 125, 126, 181, 203, 207, 232, 248, 256, 258, 274, 315, 327, 341, 398, 437, 437, 513, 519, 561, 663, 677, 689, 694, 769, 783], "permittivity_that_each_adds": [4.35, 1.41, 3.8, 0.29, 0.26, 0.08, 0.3, 0.04, 0.02, 0.02, 0.15, 1.11, 0.16, 0.1, 0.0, 0.1, 0.0, 0.57, 0.02, 0.01, 0.54, 0.19, 0.27, 0.21, 0.16, 0.12, 0.0, 0.11, 0.03, 0.0], "other_optical_frequencies_cm-1": [90, 109, 162, 187, 246, 395, 500, 670, 746], "highest_polar_longitudinal_frequency_cm-1": 794}, "ground_state": {"method": "r²SCAN", "program": "dft", "energy_above_hull_meV_per_atom": 1, "magnetic_order": "none"}, "notes_on_the_results": {"notes": ["Of the 14.4 that the ions add to the mean permittivity, 4.35 comes from the vibration at 36 cm⁻¹ (kinetic energy 46% Ga, 33% O and 21% Pb), 3.80 from that at 77 cm⁻¹ (45% O, 29% Ga and 26% Pb) and 1.41 from that at 49 cm⁻¹ (69% Pb and 25% O). The polar vibrations' mean frequency, weighted by what each adds and taken over inverse squares, is 55 cm⁻¹.", "The lowest optical vibration's kinetic energy is 46% Ga, 33% O and 21% Pb, and the highest one's 97% O."]}, "run_times": {"this_property": ["r²SCAN DFPT Γ-point phonons, permittivity and Born charges with their ground state (14 atoms, 48 k-points, further k-points of its own for the field's response): 37 s on 16 vCPUs (AMD EPYC)."]}}